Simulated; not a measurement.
{"formula": "CsPtUSe3", "space_group": "Cmcm", "property": "magnetic ground state among collinear orders", "method": {"name": "r²SCAN+rVV10", "program": "dft", "known_error": "On compounds of Ce, Yb and the actinides in our tests, it told rightly whether a magnet has a net moment or is an antiferromagnet in 29 of 41, and gave moments to 30 of 43 that have no magnetic order. Its competing phases and elements may have used any of our builds. Put on one zero, their energies agreed within 0.13 meV per atom in nine of ten, but about one magnetic run in fifty ended in another state."}, "notes": ["The moments are spins alone, and a site's is that within a sphere whose radius is about 0.4 of its atom's shortest bond.", "A label such as Se1 counts that element's sites, in the structure's order.", "The values with spin–orbit coupling rest on a further run, with no atom moved and the spins started along c. All the others leave it out. A small change in an actinide's spin doesn't show that the coupling matters little.", "A partly filled 5f shell has several states in r²SCAN, and a calculation can end in one that is up to 0.1 eV per atom above the lowest, with another gap and another ranking of the magnetic orders.", "The moments on uranium are the spins alone, without the orbital moment, which opposes the spin and is usually as large or larger. The real moments on uranium, and their order, may be quite different, or they may vanish.", "r²SCAN puts the filled 5f levels of uranium too high and the empty ones too low, which can close a gap.", "r²SCAN+rVV10 can give a metal moments that are too large, or that the real one lacks, and can choose the wrong order."], "caution": "Some of these results are doubtful; see the notes after them.", "values": {"magnetic_order": "antiferromagnetic", "kind_of_order_is_decided_in_this_method": false, "net_moment_μB_per_formula_unit": 0.0, "site_moments_μB": {"Pt": [0.12, -0.12], "U": [1.82, -1.82], "Se1": [0.06, -0.06], "Se2": [0.08, -0.08]}, "with_spin_orbit": {"sizes_of_spin_moments_μB": {"U": 1.63}}, "without_it_on_the_same_k_points": {"sizes_of_spin_moments_μB": {"U": 1.82}}, "list_of_orders": [{"order": "the ground state's order (spins opposed in none of the U–U pairs at 3.98 Å, none at 5.27 Å and all at 8.29 Å)", "energy_meV_per_magnetic_atom": -0.5}, {"order": "parallel spins", "energy_meV_per_magnetic_atom": 0}, {"order": "spins opposed in none of the U–U pairs at 3.98 Å, half at 5.27 Å and none at 8.29 Å", "energy_meV_per_magnetic_atom": 10.3}, {"order": "spins opposed in none of the U–U pairs at 3.98 Å, half at 5.27 Å and all at 8.29 Å", "energy_meV_per_magnetic_atom": 10.6}, {"order": "spins opposed in all of the U–U pairs at 3.98 Å, none at 5.27 Å and half at 8.29 Å", "energy_meV_per_magnetic_atom": 63}]}, "structure": {"cell": {"a": 3.985, "b": 16.103, "c": 10.542}, "sites": [["Cs", "4c", 0, 0.2542, 0.25], ["Pt", "4c", 0, 0.5322, 0.25], ["U", "4a", 0, 0, 0], ["Se", "4c", 0, 0.9391, 0.25], ["Se", "8f", 0, 0.378, 0.5511]], "relaxed_in": "r²SCAN+rVV10", "starting_structure": "a calculated one from the Alexandria database"}, "ground_state": {"method": "r²SCAN+rVV10", "program": "dft", "energy_above_hull_meV_per_atom": 28}, "notes_on_the_results": {"notes": ["By their coarse meshes of k-points, the list's energies can be several meV off.", "The magnetic order is undecided, since the lowest states are too close to rank with confidence. One of them has a net moment of 1.6 μB per formula unit, and the values are for another. Spins are parallel out to 7.97 Å, and opposed in all of the U–U pairs at 8.29 Å and in none at 9.56 Å. The spins form alternating (010) layers, 8.1 Å apart.", "This is the lowest state found from 11 collinear starts. The list's distances and energies, per U, are from rougher runs with fewer k-points, on the structure relaxed from parallel spins. With the full k-points, and relaxed only where that promised a gain, this state lies 0.4 meV per U below parallel spins. Relaxing this order promised next to no gain, so its structure is the one to which the parallel start relaxed. The list leaves out further states, from +45 up."]}}